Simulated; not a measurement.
{"formula": "Ti2Ni2GaBi", "space_group": "I-42d", "property": "spin–orbit splittings at the band edges", "method": {"name": "r²SCAN with spin–orbit coupling", "program": "dft", "known_error": "In our tests on 11 semiconductors with no atom heavier than tellurium, r²SCAN's split-off energies were typically 5% under the measured ones (in Carrier and Wei, arXiv:cond-mat/0403409), while its gaps are usually too narrow, and its spin splittings have had only one test against measurement (Sakano et al., arXiv:1205.3005)."}, "notes": ["The bands, and so the gap, were made self-consistent with spin–orbit coupling, with no atom moved.", "Coordinates of k are in the reciprocal axes of the conventional cell.", "The remaining notes are on the crystal's structure and ground state.", "Without spin–orbit coupling, the gap in r²SCAN of a compound of Pb, Bi or Po can be far wider than the real one, as it is in PbTe and Bi₂Te₃."], "structure": {"cell": {"a": 5.861, "c": 11.673}, "sites": [["Ti", "8c", 0, 0, 0.24], ["Ni", "8d", 0.2344, 0.25, 0.125], ["Ga", "4a", 0, 0, 0], ["Bi", "4b", 0, 0, 0.5]], "relaxed_in": "r²SCAN", "starting_structure": "a calculated one from the Open Quantum Materials Database"}, "values": {"r²SCAN_gap_without_the_coupling_eV": 0.54, "r²SCAN_gap_with_the_coupling_eV": 0.53, "valence_top_at": "near k = (0.02, 0, 0.02)", "conduction_bottom_at": "near k = (0.02, 0, 0.02)", "valence_spin_splitting_meV": 2, "conduction_spin_splitting_meV": 11, "conduction_spin_splitting_coefficient_α_eV_Å": 0.25}, "ground_state": {"method": "r²SCAN", "program": "dft", "energy_above_hull_meV_per_atom": 0, "magnetic_order": "none"}, "notes_on_the_results": {"notes": ["Without the coupling, the valence edge at Γ has three levels within 4.3 meV. With it, the second pair of levels there lies 1.2 meV lower than the first, and the third 41 meV lower. The closest fit to one threefold level has a split-off energy of 40 meV. That doesn't count as a value, since unrelated levels can fit so small an energy by chance.", "Without the coupling, the conduction edge isn't a threefold level that lies clear of the other bands, so it gets no split-off energy.", "Spins at the valence edge: the band's two branches lie 2.4 meV apart. The edge lies 0.025 Å⁻¹ from Γ, where time reversal makes them meet, and under 1 meV higher than the band there. At Γ the level is fourfold, or nearly, so no one linear coefficient describes it.", "Spins at the conduction edge: the band's two branches lie 11 meV apart. The edge lies 0.025 Å⁻¹ from Γ, where time reversal makes them meet, and 2.4 meV lower than the band there. Near Γ they part by 2αk, with a linear coefficient α of 0.25 eV Å across [0 0 1] and next to nothing along it. The spins turn the opposite way to k as k goes round the point, in Dresselhaus's pattern. Their component along any one axis makes up at most 50% of their squared length, with each direction of k weighted by its splitting squared. Rashba's pattern makes up 0% of the spins' squared length, with the same weights."]}, "run_times": {"this_property": ["r²SCAN+SOC single point with band energies (12 atoms, 75 k-points, with a search for the band edges over many further k-points): 52 s on 16 vCPUs (AMD EPYC)."]}}